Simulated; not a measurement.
{"material": "Ag(001) on B-ended AlB₂(10−14) (aluminium diboride structure)", "family": "metal films on borides", "design": {"metal": "Ag(001)", "substrate": "AlB2(10-14):B"}, "interface": "Ag(001) on B-ended AlB₂(10−14) (aluminium diboride structure)", "metal_structure": "fcc", "model": "A clean film on a clean face, at 0 K. It is strained to a common cell with at least six of its atoms to a layer, and never to a smaller one or a multiple of that, even where the two lattices match, so it usually meets the face at many different sites. The work of adhesion is the work to part them, or twice the metal's surface energy if that is less. The contact angle follows from it by the Young–Dupré equation.", "method": "r²SCAN+rVV10 with PAW at 450 eV, in the DFT code. The learned potential PET-MAD searched for the face's reconstruction and the film's placing, and DFT relaxed the lowest that it found, with the ceramic's lower half held and the film's outer layers rigid. There is no dipole correction. Each material's crystal and surface energy, and an insulator's band edges, were calculated once beforehand, and aren't among this design's timed runs.", "check_against_measurements": {"summary": "The work of adhesion was compared with published wetting, mostly read at second hand (Samsonov 1973, Passerone 2006 and 2007, and others). Nearly all is of liquid drops, whose works were divided by 0.78, the median ratio of the liquids' measured tensions to the calculated surface energies. On 18 pairs, changes were 1.21 J/m² off, against 1.36 for predicting none. All 18 were calculated to wet fully, though 13 were measured at over 90°, perhaps on oxidised faces. Each value is then twice the metal's surface energy, whatever the substrate. With one disputed pair, Cu on TiB₂, the method is no better than predicting no change. The height is unchecked. Those pairs are all on TiB₂, ZrB₂ and HfB₂, so the other borides are unchecked, as are films of Sb, Bi and compounds.", "properties": {"work of adhesion": {"bar": "missed, with an error in a change of 1.21 J/m² where at most 0.45 was allowed, and 55% of signs right where 80% were needed", "least_change_taken_as_resolved": "1.3 J/m²"}}}, "warnings": ["This face's ending names its highest atoms, or an ionic crystal's highest cation, which needn't make up its whole outer plane."], "caution": "Some of these results are doubtful; see the notes after them.", "work_of_adhesion_J_per_m2": 2.11, "work_to_part_J_per_m2": 2.11, "work_to_part_before_sides_relax_J_per_m2": 2.47, "work_to_part_by_PET_MAD_J_per_m2": 1.72, "given_back_as_sides_relax_J_per_m2": {"film": 0.28, "ceramic": 0.08}, "contact_angle_degrees": 51, "metal_surface_energy_J_per_m2": 1.29, "ceramic_surface_energy_mean_of_both_faces_J_per_m2": 1.82, "first_layer_above_highest_ceramic_atom_angstrom": 1.62, "first_layer_to_nearest_ceramic_atom": {"Ag–B": {"least_angstrom": 2.19, "mean_angstrom": 2.65, "film_atoms": 12, "film_atoms_near_the_least": 9, "near_means_within_angstrom": 0.35}, "Ag–Al": {"least_angstrom": 2.57, "mean_angstrom": 3.16, "film_atoms": 12, "film_atoms_near_the_least": 6, "near_means_within_angstrom": 0.35}}, "in_the_top_angstrom_of_a_cell_of_the_bare_face": "4 B and 2 Al", "area_angstrom2": 97.6, "film_principal_strains": [0.0178, -0.0376], "angle_as_laid_between_film_shortest_in_plane_bond_and_face_shortest_repeat_degrees": 18.3, "k_mesh": [3, 3, 1], "crystals": ["AlB₂ is indexed in P6/mmm, with a = 2.994 Å, c = 3.259 Å, as DFT relaxed it. It started from the Materials Project's entry mp-944, which PET-MAD relaxed first."], "structure_relaxed_by_PET_MAD": {"cell_angstrom": [[4.333, 7.866, 0.0], [-8.077, 7.866, 0.0], [0.0, 0.0, 27.158]], "elements": ["B", "B", "B", "B", "B", "B", "Al", "Al", "Al", "B", "B", "B", "B", "B", "B", "Al", "Al", "Al", "B", "B", "B", "B", "B", "B", "Al", "Al", "Al", "B", "B", "B", "B", "B", "B", "Al", "Al", "Al", "B", "B", "B", "B", "B", "B", "Al", "Al", "Al", "B", "B", "B", "B", "B", "B", "Al", "Al", "Al", "B", "B", "B", "B", "B", "B", "Al", "Al", "Al", "B", "B", "B", "B", "B", "B", "Al", "Al", "Al", "B", "B", "B", "B", "B", "B", "Al", "Al", "Al", "B", "B", "B", "B", "B", "B", "Al", "Al", "Al", "B", "B", "B", "B", "B", "B", "Al", "Al", "Al", "Ag", "Ag", "Ag", "Ag", "Ag", "Ag", "Ag", "Ag", "Ag", "Ag", "Ag", "Ag", "Ag", "Ag", "Ag", "Ag", "Ag", "Ag", "Ag", "Ag", "Ag", "Ag", "Ag", "Ag", "Ag", "Ag", "Ag", "Ag", "Ag", "Ag", "Ag", "Ag", "Ag", "Ag", "Ag", "Ag", "Ag", "Ag", "Ag", "Ag", "Ag", "Ag", "Ag", "Ag", "Ag", "Ag", "Ag", "Ag"], "positions_angstrom": [[0.992, 6.316, 13.503], [-0.388, 3.65, 13.559], [2.458, 8.922, 13.54], [1.022, 4.594, 13.424], [-0.412, 1.947, 13.42], [2.452, 7.211, 13.413], [-2.543, 8.17, 13.257], [-3.939, 5.52, 13.244], [-1.042, 10.792, 13.253], [-7.011, 8.997, 12.963], [-4.13, 14.252, 12.977], [-5.58, 11.637, 12.934], [-5.594, 9.923, 12.695], [-7.022, 7.289, 12.725], [-4.139, 12.544, 12.701], [-0.848, 5.601, 12.575], [-2.266, 2.991, 12.591], [0.602, 8.248, 12.548], [-4.168, 9.115, 12.154], [-5.602, 6.488, 12.156], [-2.714, 11.739, 12.152], [-4.163, 7.4, 11.888], [-1.273, 12.645, 11.898], [-2.717, 10.026, 11.911], [2.109, 5.685, 11.724], [0.657, 3.06, 11.723], [3.553, 8.306, 11.73], [-2.686, 6.606, 11.473], [0.204, 11.841, 11.485], [-1.25, 9.224, 11.471], [-1.274, 7.535, 11.154], [-2.709, 4.907, 11.195], [0.172, 10.151, 11.178], [-5.992, 8.425, 10.968], [-3.101, 13.676, 10.976], [-4.546, 11.055, 10.971], [0.167, 6.747, 10.644], [-1.272, 4.121, 10.666], [1.611, 9.366, 10.653], [0.165, 5.041, 10.397], [-1.28, 2.417, 10.402], [1.608, 7.663, 10.392], [-3.148, 8.562, 10.112], [-4.594, 5.94, 10.117], [-1.707, 11.184, 10.119], [1.616, 4.24, 9.907], [0.171, 1.617, 9.91], [3.062, 6.86, 9.912], [-6.457, 10.396, 9.64], [-7.9, 7.773, 9.643], [-5.013, 13.018, 9.637], [-1.712, 6.069, 9.365], [-3.156, 3.447, 9.365], [-0.267, 8.691, 9.365], [-5.028, 9.605, 9.106], [-6.472, 6.982, 9.106], [-3.584, 12.227, 9.106], [-5.03, 7.896, 8.849], [-2.141, 13.14, 8.849], [-3.585, 10.518, 8.849], [1.177, 6.187, 8.588], [-0.267, 3.565, 8.588], [2.621, 8.81, 8.588], [-3.581, 7.098, 8.339], [-0.692, 12.342, 8.339], [-2.137, 9.72, 8.339], [-2.162, 8.025, 8.02], [-3.607, 5.403, 8.02], [-0.718, 10.647, 8.02], [-6.932, 8.946, 7.814], [-4.043, 14.19, 7.814], [-5.487, 11.568, 7.814], [-0.69, 7.216, 7.564], [-2.135, 4.594, 7.564], [0.754, 9.838, 7.564], [-0.691, 5.507, 7.35], [-2.136, 2.885, 7.35], [0.753, 8.129, 7.35], [-3.943, 9.012, 6.724], [-5.388, 6.39, 6.724], [-2.499, 11.634, 6.724], [0.753, 4.712, 6.796], [-0.691, 2.09, 6.796], [2.198, 7.335, 6.796], [2.181, 5.635, 6.53], [0.737, 3.013, 6.53], [3.625, 8.257, 6.53], [-2.53, 6.521, 6.093], [-3.975, 3.899, 6.093], [-1.086, 9.143, 6.093], [-5.839, 10.054, 6.08], [-7.284, 7.432, 6.08], [-4.395, 12.676, 6.08], [-5.896, 8.376, 5.984], [-3.007, 13.62, 5.984], [-4.451, 10.998, 5.984], [0.362, 6.635, 5.5], [-1.082, 4.013, 5.5], [1.806, 9.257, 5.5], [5.848, 13.716, 15.573], [2.502, 12.35, 15.096], [0.861, 9.895, 15.03], [3.64, 15.323, 14.905], [0.945, 14.626, 15.417], [-0.685, 12.212, 15.424], [1.914, 17.667, 15.375], [-0.849, 16.723, 14.816], [-2.612, 14.284, 15.038], [-0.05, 19.752, 15.01], [5.115, 10.648, 15.383], [3.292, 8.226, 15.488], [3.426, 6.228, 17.495], [5.457, 12.118, 17.672], [3.15, 10.295, 17.425], [1.204, 8.103, 17.419], [3.392, 14.064, 17.427], [1.194, 12.273, 17.544], [-0.68, 10.141, 17.526], [1.411, 16.12, 17.632], [-0.888, 14.247, 17.462], [-2.757, 12.084, 17.375], [-0.569, 18.103, 17.325], [-2.743, 16.292, 17.371], [5.494, 14.136, 19.621], [3.376, 12.17, 19.621], [1.259, 10.203, 19.621], [3.474, 16.103, 19.621], [1.357, 14.136, 19.621], [-0.76, 12.17, 19.621], [1.455, 18.07, 19.621], [-0.662, 16.103, 19.621], [-2.779, 14.136, 19.621], [-0.564, 20.036, 19.621], [5.396, 10.203, 19.621], [3.278, 8.237, 19.621], [3.229, 6.27, 21.658], [5.445, 12.17, 21.658], [3.327, 10.203, 21.658], [1.21, 8.237, 21.658], [3.426, 14.136, 21.658], [1.308, 12.17, 21.658], [-0.809, 10.203, 21.658], [1.406, 16.103, 21.658], [-0.711, 14.136, 21.658], [-2.828, 12.17, 21.658], [-0.613, 18.07, 21.658], [-2.73, 16.103, 21.658]]}, "structure_relaxed_by_DFT": {"cell_angstrom": [[4.333, 7.866, 0.0], [-8.077, 7.866, 0.0], [0.0, 0.0, 27.158]], "elements": ["B", "B", "B", "B", "B", "B", "Al", "Al", "Al", "B", "B", "B", "B", "B", "B", "Al", "Al", "Al", "B", "B", "B", "B", "B", "B", "Al", "Al", "Al", "B", "B", "B", "B", "B", "B", "Al", "Al", "Al", "B", "B", "B", "B", "B", "B", "Al", "Al", "Al", "B", "B", "B", "B", "B", "B", "Al", "Al", "Al", "B", "B", "B", "B", "B", "B", "Al", "Al", "Al", "B", "B", "B", "B", "B", "B", "Al", "Al", "Al", "B", "B", "B", "B", "B", "B", "Al", "Al", "Al", "B", "B", "B", "B", "B", "B", "Al", "Al", "Al", "B", "B", "B", "B", "B", "B", "Al", "Al", "Al", "Ag", "Ag", "Ag", "Ag", "Ag", "Ag", "Ag", "Ag", "Ag", "Ag", "Ag", "Ag", "Ag", "Ag", "Ag", "Ag", "Ag", "Ag", "Ag", "Ag", "Ag", "Ag", "Ag", "Ag", "Ag", "Ag", "Ag", "Ag", "Ag", "Ag", "Ag", "Ag", "Ag", "Ag", "Ag", "Ag", "Ag", "Ag", "Ag", "Ag", "Ag", "Ag", "Ag", "Ag", "Ag", "Ag", "Ag", "Ag"], "positions_angstrom": [[0.956, 6.322, 13.498], [-0.427, 3.658, 13.561], [2.419, 8.926, 13.529], [0.98, 4.606, 13.415], [-0.46, 1.959, 13.404], [2.411, 7.219, 13.4], [-2.574, 8.189, 13.227], [-3.97, 5.534, 13.213], [-1.074, 10.792, 13.226], [-7.05, 9.013, 12.927], [-4.164, 14.262, 12.948], [-5.618, 11.651, 12.908], [-5.631, 9.939, 12.67], [-7.058, 7.303, 12.705], [-4.177, 12.556, 12.678], [-0.897, 5.618, 12.577], [-2.318, 2.995, 12.584], [0.56, 8.253, 12.544], [-4.202, 9.132, 12.154], [-5.637, 6.501, 12.157], [-2.746, 11.75, 12.156], [-4.199, 7.417, 11.88], [-1.307, 12.66, 11.892], [-2.751, 10.042, 11.896], [2.102, 5.679, 11.724], [0.64, 3.06, 11.721], [3.548, 8.296, 11.731], [-2.721, 6.62, 11.432], [0.17, 11.857, 11.437], [-1.282, 9.237, 11.424], [-1.294, 7.541, 11.142], [-2.732, 4.916, 11.169], [0.152, 10.16, 11.159], [-6.014, 8.428, 10.969], [-3.12, 13.681, 10.983], [-4.563, 11.064, 10.972], [0.158, 6.746, 10.653], [-1.283, 4.123, 10.665], [1.602, 9.368, 10.656], [0.154, 5.042, 10.391], [-1.292, 2.419, 10.393], [1.596, 7.663, 10.387], [-3.178, 8.58, 10.094], [-4.626, 5.958, 10.099], [-1.737, 11.203, 10.101], [1.604, 4.242, 9.9], [0.16, 1.619, 9.904], [3.05, 6.863, 9.904], [-6.467, 10.395, 9.63], [-7.912, 7.773, 9.63], [-5.024, 13.018, 9.623], [-1.712, 6.069, 9.365], [-3.156, 3.447, 9.365], [-0.267, 8.691, 9.365], [-5.028, 9.605, 9.106], [-6.472, 6.982, 9.106], [-3.584, 12.227, 9.106], [-5.03, 7.896, 8.849], [-2.141, 13.14, 8.849], [-3.585, 10.518, 8.849], [1.177, 6.187, 8.588], [-0.267, 3.565, 8.588], [2.621, 8.81, 8.588], [-3.581, 7.098, 8.339], [-0.692, 12.342, 8.339], [-2.137, 9.72, 8.339], [-2.162, 8.025, 8.02], [-3.607, 5.403, 8.02], [-0.718, 10.647, 8.02], [-6.932, 8.946, 7.814], [-4.043, 14.19, 7.814], [-5.487, 11.568, 7.814], [-0.69, 7.216, 7.564], [-2.135, 4.594, 7.564], [0.754, 9.838, 7.564], [-0.691, 5.507, 7.35], [-2.136, 2.885, 7.35], [0.753, 8.129, 7.35], [-3.943, 9.012, 6.724], [-5.388, 6.39, 6.724], [-2.499, 11.634, 6.724], [0.753, 4.712, 6.796], [-0.691, 2.09, 6.796], [2.198, 7.335, 6.796], [2.181, 5.635, 6.53], [0.737, 3.013, 6.53], [3.625, 8.257, 6.53], [-2.53, 6.521, 6.093], [-3.975, 3.899, 6.093], [-1.086, 9.143, 6.093], [-5.839, 10.054, 6.08], [-7.284, 7.432, 6.08], [-4.395, 12.676, 6.08], [-5.896, 8.376, 5.984], [-3.007, 13.62, 5.984], [-4.451, 10.998, 5.984], [0.362, 6.635, 5.5], [-1.082, 4.013, 5.5], [1.806, 9.257, 5.5], [5.846, 13.775, 15.58], [2.346, 12.396, 14.945], [0.806, 9.867, 15.003], [3.582, 15.301, 14.865], [0.88, 14.673, 15.385], [-0.678, 12.213, 15.404], [1.903, 17.687, 15.358], [-0.886, 16.765, 14.797], [-2.599, 14.311, 15.031], [-0.071, 19.788, 14.99], [5.114, 10.677, 15.354], [3.312, 8.252, 15.471], [3.454, 6.258, 17.444], [5.488, 12.124, 17.617], [3.184, 10.288, 17.383], [1.198, 8.132, 17.366], [3.416, 14.054, 17.35], [1.248, 12.264, 17.477], [-0.676, 10.169, 17.474], [1.439, 16.118, 17.578], [-0.873, 14.215, 17.44], [-2.771, 12.094, 17.318], [-0.552, 18.107, 17.274], [-2.691, 16.294, 17.299], [5.51, 14.143, 19.527], [3.393, 12.176, 19.527], [1.276, 10.21, 19.527], [3.491, 16.109, 19.527], [1.374, 14.143, 19.527], [-0.744, 12.176, 19.527], [1.472, 18.076, 19.527], [-0.646, 16.109, 19.527], [-2.763, 14.143, 19.527], [-0.548, 20.042, 19.527], [5.412, 10.21, 19.527], [3.295, 8.243, 19.527], [3.246, 6.276, 21.565], [5.461, 12.176, 21.565], [3.344, 10.21, 21.565], [1.226, 8.243, 21.565], [3.442, 14.143, 21.565], [1.325, 12.176, 21.565], [-0.793, 10.21, 21.565], [1.423, 16.109, 21.565], [-0.695, 14.143, 21.565], [-2.812, 12.176, 21.565], [-0.597, 18.076, 21.565], [-2.714, 16.109, 21.565]]}, "notes_on_the_results": {"warnings": ["The first layer's atoms have moved sideways against one another by 0.6 Å in rms, so that layer has turned or rearranged under the rest of the film, and the results are for that structure. In PET-MAD this placing takes 1.72 J/m² to part, against a median of 1.71 for all 16."]}, "run_times": ["search of a film's placings with PET-MAD (147 atoms): 90 s on 16 vCPUs (AMD EPYC).", "r²SCAN+rVV10 relaxation of a slab, 5 runs (48 to 147 atoms): 53 to 715 s each on 16 vCPUs (AMD EPYC, Intel Xeon)."]}